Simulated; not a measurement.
{"material": "P6₃mc MoN(10-10) on Pnma SrRuO₃(010)", "family": "joints between two conductors", "design": {"substrate": "SrRuO3", "film": "MoN", "fit": 1}, "method": "One abrupt interface between two stoichiometric slabs in vacuum, at 0 K, with the film strained to the substrate. Each crystal was relaxed beforehand in r²SCAN+rVV10 in VASP. The learned potential PET-MAD ranked its faces and endings, and with D3 chose the arrangement, and but for a ferromagnet set the film's thinning and inner displacements and each slab's far face, which DFT holds as they are. r²SCAN+rVV10 in our DFT code (PAW, 480 eV, dipole correction) relaxed up to 6 Å on each side of the interface, and the same atoms of each slab alone, for up to three pairs of endings. The values are those of the pair with the highest work of separation less what its two cuts cost in the potential.", "check_against_measurements": {"summary": "The works were compared with published values for 30 pairs. The 6 pairs of solid elements, whose values rest on estimated surface energies, were 0.27 J/m² off (root mean square), but the 24 of a metal on a carbide, nitride or boride, mostly measured as liquid drops and then raised by 28% (the median by which the solid metals' calculated surface energies exceed their liquids' measured surface tensions), were 1.3 J/m² too high on average, and their differences hardly beat predicting none (1.15 against 1.26 J/m²). The work functions of 41 faces, nearly all of elements, were 0.31 eV off, and 0.11 eV too low on average. Works between other compounds, and the distance, are unchecked. About a fifth of the library was added after this comparison: most of its magnets, ordered alloys and semimetals, every crystal of over 24 atoms, and those with Pr, Nd or a noble gas.", "properties": {"work of separation": {"bar": "missed, with an error in a change of 1.18 J/m², against a bar of 0.45 and 1.44 for predicting no change", "least_change_taken_as_resolved": "1.45 J/m²"}, "contact potential": {"bar": "missed, with an error in a change of 0.41 eV, against a bar of 0.30 and 0.82 for predicting no change", "least_change_taken_as_resolved": "0.45 eV"}}}, "known_limit": "Where a line on other endings gives only their values, their warnings weren't printed. Such an ending may have a field, charge in its bands, next to no gap or rearranged atoms, as about half of those in a test of junctions did.", "warnings": ["Nothing tests whether the two crystals would react, or whether this interface could be grown. Other faces, endings or oxygen contents can give very different values."], "substrate": {"formula": "SrRuO3", "space_group": "Pnma", "lattice_lengths_A": [5.531, 7.848, 5.568], "face": "(010)", "cells_in_the_ending": 1, "outer_planes_before_relaxing": "Ru₂O₂, O₂ at 0.5 Å, Sr₂O₂ at 2.2 Å", "bare_work_function_eV": 4.78}, "film": {"formula": "MoN", "space_group": "P6_3mc", "lattice_lengths_A": [5.733, 5.733, 5.637], "face": "(10-10)", "cells_in_the_ending": 1, "outer_planes_before_relaxing": "N₂, Mo₄ at 0.8 Å, N₂ at 1.7 Å, N₂ at 2.5 Å", "bare_work_function_eV": 4.82}, "fit": "1 cell of MoN(10-10) on 1 of SrRuO₃(010), with [0001] along [100], in 30.8 Å² and 78 atoms; the film is strained by −1.9% and −2.9% in the plane and +3.0% along its normal", "values": {"work_of_separation_J_per_m2": 3.43, "shortest_distance_across_A": 1.94, "contact_potential_eV": 0.05}, "standard_errors": {}, "definitions": {"work_of_separation_J_per_m2": "The energy to part the interface into two relaxed slabs, with the film still strained.", "shortest_distance_across_A": "The shortest distance between an atom of the substrate and one of the film.", "contact_potential_eV": "The film's work function less the substrate's, on the bare faces that join."}, "search": ["the learned potential PET-MAD, with D3's dispersion, relaxed 64 placings of 4 pairs of endings, and has a work of separation of 3.49 J/m² for this one", "SrRuO₃ ends, before relaxing and in one cell of its face, in Ru₂O₂, O₂ at 0.5 Å, Sr₂O₂ at 2.2 Å", "MoN ends, before relaxing and in one cell of its face, in N₂, Mo₄ at 0.8 Å, N₂ at 1.7 Å, N₂ at 2.5 Å", "in the search, ferromagnetic SrRuO₃ kept its bulk's structure throughout"], "other_endings": ["in the same DFT with MoN ending in another arrangement of the same planes, which ranks 0.01 J/m² behind: contact potential +0.05 eV and work of separation 3.42 J/m²", "another pair of endings ties with the first, in this ranking or in the potential's alone, so its values could have come first"], "bonding": "shortest distance across 1.94 Å (Mo–O, the film's atom first); contacts within 1.17 times their covalent radii and 0.7 Å of both atoms' shortest: Mo–O 9.7 per nm² at 1.94–2.06 Å, N–Ru 3.2 per nm² at 1.99 Å, Mo–Ru 3.2 per nm² at 3.04 Å", "structure": {"cell_A": [[5.532, 0.0, 0.0], [0.0, 5.568, 0.0], [0.0, 0.0, 40.32]], "symbols": "Sr Sr O O O O Ru Ru O O Sr Sr O O O O Ru Ru O O Sr Sr O O O O Ru Ru O O N N Mo Mo Mo Mo N N N N Mo Mo Mo Mo N N N N Mo Mo Mo Mo N N N N Mo Mo Mo Mo N N N N Mo Mo Mo Mo N N N N Mo Mo Mo Mo N N", "substrate_atoms": 30, "positions_from_the_learned_potential_A": [[5.41, 2.77, 7.37], [2.64, 0.02, 7.37], [2.79, 3.09, 7.37], [0.02, 5.26, 7.37], [3.99, 1.23, 9.11], [1.22, 1.55, 9.11], [0.0, 0.0, 9.34], [2.77, 2.78, 9.34], [1.54, 4.34, 9.56], [4.31, 4.01, 9.56], [0.12, 2.8, 11.3], [2.89, 5.55, 11.3], [2.75, 2.48, 11.3], [5.51, 0.31, 11.3], [4.31, 4.01, 13.04], [1.54, 4.34, 13.04], [2.77, 2.78, 13.26], [0.0, 0.0, 13.26], [1.22, 1.55, 13.49], [3.99, 1.23, 13.49], [5.41, 2.77, 15.22], [2.64, 0.02, 15.22], [2.79, 3.09, 15.22], [0.02, 5.26, 15.22], [3.99, 1.23, 16.96], [1.22, 1.55, 16.96], [0.0, 0.0, 17.18], [2.77, 2.78, 17.18], [1.54, 4.34, 17.41], [4.31, 4.01, 17.41], [0.36, 4.35, 32.93], [0.22, 1.57, 32.95], [1.59, 0.28, 32.22], [1.58, 2.87, 32.17], [4.48, 3.03, 32.14], [4.47, 0.11, 32.16], [2.99, 4.35, 31.44], [3.08, 1.57, 31.46], [0.32, 2.95, 30.56], [0.38, 0.17, 30.58], [4.44, 1.51, 29.83], [4.43, 4.39, 29.85], [1.7, 4.3, 29.64], [1.73, 1.6, 29.69], [3.19, 2.95, 28.85], [3.14, 0.17, 28.84], [0.26, 1.55, 28.08], [0.18, 4.35, 28.08], [1.66, 3.0, 27.33], [1.68, 0.11, 27.34], [4.44, 0.22, 27.05], [4.43, 2.9, 27.05], [2.93, 1.56, 26.3], [2.99, 4.34, 26.3], [0.39, 0.16, 25.53], [0.44, 2.95, 25.53], [4.47, 4.28, 24.78], [4.46, 1.61, 24.78], [1.69, 1.5, 24.5], [1.7, 4.4, 24.48], [3.2, 0.15, 23.77], [3.14, 2.96, 23.76], [0.22, 4.34, 22.99], [0.16, 1.56, 22.98], [1.67, 0.21, 22.23], [1.66, 2.89, 22.22], [4.46, 3.01, 21.95], [4.44, 0.09, 21.98], [2.93, 4.34, 21.26], [3.09, 1.55, 21.43], [0.34, 2.92, 20.32], [0.4, 0.15, 20.46], [4.27, 1.42, 19.72], [4.32, 4.38, 19.52], [1.48, 4.37, 19.34], [1.35, 1.52, 18.99], [2.93, 2.87, 19.14], [2.86, 0.23, 19.01]], "relaxed_positions_A": [[5.41, 2.77, 7.37], [2.64, 0.02, 7.37], [2.79, 3.09, 7.37], [0.02, 5.26, 7.37], [3.99, 1.23, 9.11], [1.22, 1.55, 9.11], [0.0, 0.0, 9.34], [2.77, 2.78, 9.34], [1.54, 4.34, 9.56], [4.31, 4.01, 9.56], [0.12, 2.8, 11.3], [2.89, 5.55, 11.3], [2.75, 2.48, 11.3], [5.51, 0.31, 11.3], [4.31, 4.02, 13.0], [1.54, 4.35, 13.0], [2.76, 2.79, 13.24], [-0.01, 0.01, 13.25], [1.21, 1.56, 13.5], [3.97, 1.22, 13.46], [5.41, 2.8, 15.2], [2.6, 0.02, 15.18], [2.79, 3.14, 15.15], [0.03, 5.26, 15.2], [3.99, 1.26, 16.75], [1.11, 1.64, 17.09], [-0.12, 0.03, 17.33], [2.81, 2.76, 17.14], [1.49, 4.34, 17.37], [4.41, 3.93, 17.55], [0.36, 4.34, 32.97], [0.22, 1.56, 32.99], [1.59, 0.27, 32.27], [1.58, 2.86, 32.22], [4.48, 3.02, 32.19], [4.47, 0.1, 32.2], [2.99, 4.34, 31.49], [3.08, 1.56, 31.5], [0.31, 2.95, 30.6], [0.38, 0.16, 30.62], [4.44, 1.5, 29.87], [4.43, 4.38, 29.89], [1.7, 4.3, 29.68], [1.72, 1.6, 29.73], [3.19, 2.94, 28.89], [3.14, 0.17, 28.89], [0.25, 1.55, 28.13], [0.18, 4.34, 28.13], [1.66, 2.99, 27.38], [1.68, 0.1, 27.38], [4.44, 0.21, 27.09], [4.42, 2.89, 27.09], [2.93, 1.55, 26.35], [2.99, 4.33, 26.34], [0.39, 0.15, 25.58], [0.44, 2.94, 25.57], [4.47, 4.28, 24.82], [4.46, 1.6, 24.82], [1.69, 1.5, 24.54], [1.7, 4.39, 24.53], [3.19, 0.16, 23.82], [3.14, 2.95, 23.8], [0.24, 4.34, 23.02], [0.18, 1.56, 23.0], [1.69, 0.22, 22.26], [1.69, 2.9, 22.29], [4.46, 3.05, 21.98], [4.44, 0.09, 22.06], [2.94, 4.34, 21.26], [3.08, 1.57, 21.46], [0.34, 2.92, 20.34], [0.45, 0.15, 20.48], [4.27, 1.34, 19.83], [4.33, 4.33, 19.56], [1.52, 4.31, 19.32], [1.34, 1.54, 19.02], [2.97, 2.83, 19.12], [2.83, 0.24, 19.06]], "largest_force_eV_per_A": 0.037}, "run_times": ["structure search with the learned potential PET-MAD and D3 (78 atoms): 257 s on 16 vCPUs (AMD EPYC).", "r²SCAN+rVV10 relaxation of a slab in our DFT code, 5 runs (30 to 78 atoms): 76 to 672 s each on 16 vCPUs (AMD EPYC, Intel Xeon).", "r²SCAN+rVV10 single point of a slab in our DFT code, 5 runs (30 to 78 atoms): 26 to 248 s each on 16 vCPUs (AMD EPYC, Intel Xeon)."]}